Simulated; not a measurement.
{"series": "the reactions of one O vacancy (at O175, a vacancy of O) in a stack of amorphous Al₂O₃ on amorphous SiO₂, by the reagent", "what_changes": "the reagent", "about": "These values are gathered from the members' own records, and the series may have further members that aren't given here. A pair of members is compared in the methods that have both. The methods disagree on it if two put it in opposite orders, each by more than any stated margin, and it's otherwise too close to tell if one is within that margin. Signs are counted likewise. A percentage is null where the mean size is within the margin. Agreement between methods doesn't show that they're right.", "quantities": [{"quantity": "the barrier from the start, in eV", "methods_and_checks": ["Plane-wave PAW DFT, with waves that fade out about a cutoff of 510 eV and end at 561, the one k-point (¼, ¼, ¼) and 0.01 eV of Gaussian smearing. A learned potential proposed each route, and r²SCAN and HSE06 each relaxed its ends and its elastic band, unless a member's note says otherwise. The other hybrids are single points on HSE06's path, and the other functionals on r²SCAN's. Each member has its own lowest route, so the partner atoms can differ, as well as what the series changes. A route has a start and an end. Each is this route's own local minimum, with the reactants or the products side by side, and their lowest form can lie well under it. Against 10 measured activation energies of H₂'s reaction with dangling bonds and of the H's loss, with zero-point terms, HSE06 was 0.35 eV off on average (16% of their size). That missed our marks, but beat predicting no change between like cases. The others' mean misses were: HISS 0.36 eV (17%), r²SCAN 0.39 eV (18%). At the Si and Ge of a channel, its barriers counted from H₂ in the gas were on average 0.33 eV too low (21%), and its energies to free an H atom 0.48 eV too high (18%). Some of the measured barriers count from H₂ dissolved in the oxide, which could move that first error by 0.1 eV (6%) either way. Those are all in Si, SiGe, SiC or SiO₂, and no other material's, passivant's or step's energy was checked."], "members": [{"member": "H that leaves", "note": "The step is H in the O vacancy → the vacancy + H on a nearby anion, in a cell of charge +1. In r²SCAN another route's end, with the products placed otherwise, lies 0.47 eV under this one's, so the barrier from there is that much higher.", "HSE06": 3.18, "HISS": 3.45, "r²SCAN": 3.24}, {"member": "a proton that strips its H", "note": "The step is H in the O vacancy + H on a nearby anion → the vacancy + H₂, in a cell of charge +2. In HSE06 O72 has left its own site at the end, and lies 1.0 Å from the vacancy's. So the vacancy has moved, and the energies that use the end include that move. In HSE06 and r²SCAN the program warned that an end may lie above its minimum, which would make the barrier from it too low. In HSE06 and r²SCAN an atom over 5 Å away moves by over 0.4 Å between the ends, so the energies may include a change in the stack itself.", "HSE06": 0.5}]}, {"quantity": "the reverse barrier, in eV", "methods_and_checks": ["Plane-wave PAW DFT, with waves that fade out about a cutoff of 510 eV and end at 561, the one k-point (¼, ¼, ¼) and 0.01 eV of Gaussian smearing. A learned potential proposed each route, and r²SCAN and HSE06 each relaxed its ends and its elastic band, unless a member's note says otherwise. The other hybrids are single points on HSE06's path, and the other functionals on r²SCAN's. Each member has its own lowest route, so the partner atoms can differ, as well as what the series changes. A route has a start and an end. Each is this route's own local minimum, with the reactants or the products side by side, and their lowest form can lie well under it. Against 10 measured activation energies of H₂'s reaction with dangling bonds and of the H's loss, with zero-point terms, HSE06 was 0.35 eV off on average (16% of their size). That missed our marks, but beat predicting no change between like cases. The others' mean misses were: HISS 0.36 eV (17%), r²SCAN 0.39 eV (18%). At the Si and Ge of a channel, its barriers counted from H₂ in the gas were on average 0.33 eV too low (21%), and its energies to free an H atom 0.48 eV too high (18%). Some of the measured barriers count from H₂ dissolved in the oxide, which could move that first error by 0.1 eV (6%) either way. Those are all in Si, SiGe, SiC or SiO₂, and no other material's, passivant's or step's energy was checked."], "members": [{"member": "H that leaves", "note": "The step is H in the O vacancy → the vacancy + H on a nearby anion, in a cell of charge +1. In r²SCAN another route's end, with the products placed otherwise, lies 0.47 eV under this one's, so the barrier from there is that much higher.", "HSE06": 0.38, "HISS": 0.39, "r²SCAN": 0.3}, {"member": "a proton that strips its H", "note": "The step is H in the O vacancy + H on a nearby anion → the vacancy + H₂, in a cell of charge +2. In HSE06 O72 has left its own site at the end, and lies 1.0 Å from the vacancy's. So the vacancy has moved, and the energies that use the end include that move. In HSE06 and r²SCAN the program warned that an end may lie above its minimum, which would make the barrier from it too low. In HSE06 and r²SCAN an atom over 5 Å away moves by over 0.4 Å between the ends, so the energies may include a change in the stack itself."}]}, {"quantity": "the reaction energy, in eV", "methods_and_checks": ["Plane-wave PAW DFT, with waves that fade out about a cutoff of 510 eV and end at 561, the one k-point (¼, ¼, ¼) and 0.01 eV of Gaussian smearing. A learned potential proposed each route, and r²SCAN and HSE06 each relaxed its ends and its elastic band, unless a member's note says otherwise. The other hybrids are single points on HSE06's path, and the other functionals on r²SCAN's. Each member has its own lowest route, so the partner atoms can differ, as well as what the series changes. A route has a start and an end. Each is this route's own local minimum, with the reactants or the products side by side, and their lowest form can lie well under it. Against 10 measured activation energies of H₂'s reaction with dangling bonds and of the H's loss, with zero-point terms, HSE06 was 0.35 eV off on average (16% of their size). That missed our marks, but beat predicting no change between like cases. The others' mean misses were: HISS 0.36 eV (17%), r²SCAN 0.39 eV (18%). At the Si and Ge of a channel, its barriers counted from H₂ in the gas were on average 0.33 eV too low (21%), and its energies to free an H atom 0.48 eV too high (18%). Some of the measured barriers count from H₂ dissolved in the oxide, which could move that first error by 0.1 eV (6%) either way. Those are all in Si, SiGe, SiC or SiO₂, and no other material's, passivant's or step's energy was checked."], "members": [{"member": "H that leaves", "note": "The step is H in the O vacancy → the vacancy + H on a nearby anion, in a cell of charge +1. In r²SCAN another route's end, with the products placed otherwise, lies 0.47 eV under this one's, so the barrier from there is that much higher.", "HSE06": 2.8, "HISS": 3.06, "r²SCAN": 2.94}, {"member": "a proton that strips its H", "note": "The step is H in the O vacancy + H on a nearby anion → the vacancy + H₂, in a cell of charge +2. In HSE06 O72 has left its own site at the end, and lies 1.0 Å from the vacancy's. So the vacancy has moved, and the energies that use the end include that move. In HSE06 and r²SCAN the program warned that an end may lie above its minimum, which would make the barrier from it too low. In HSE06 and r²SCAN an atom over 5 Å away moves by over 0.4 Å between the ends, so the energies may include a change in the stack itself.", "HSE06": -0.79, "HISS": -0.83, "r²SCAN": -0.86}], "agreement": {"margin": 0.05, "all methods": {"on_each_member's_sign": {"agree": 2, "disagree": 0}, "on_each_pair's_order": {"agree": 1, "disagree": 0}}, "HISS against HSE06": {"on_each_member's_sign": {"agree": 2, "disagree": 0}, "on_each_pair's_order": {"agree": 1, "disagree": 0}, "mean_difference": 0.11, "mean_absolute_difference_as_percent_of_the_mean_size": 8.4, "mean_absolute_difference_in_changes_between_members_as_percent_of_their_mean_size": 8.4}, "r²SCAN against HSE06": {"on_each_member's_sign": {"agree": 2, "disagree": 0}, "on_each_pair's_order": {"agree": 1, "disagree": 0}, "mean_difference": 0.035, "mean_absolute_difference_as_percent_of_the_mean_size": 5.8, "mean_absolute_difference_in_changes_between_members_as_percent_of_their_mean_size": 5.8}}}]}